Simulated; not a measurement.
{"formula": "Ba4In2Te2S5", "space_group": "P4/mbm", "property": "dielectric response", "method": {"name": "r²SCAN perturbation theory for the field, and r²SCAN+rVV10 finite displacements for the vibrations, at 0 K", "program": "dft", "known_error": "In our tests against measurements, in r²SCAN, electronic permittivities of main-group and closed-shell compounds were typically 4% too high (65 crystals), and static ones under 20 were 4% off (85, mostly measured at room temperature)."}, "notes": ["The indices and the reflectance, at normal incidence, hold well below the gap and above the vibrations, and the polarisability is by Clausius and Mossotti's relation. A single permittivity is a mean over directions, and the single index and the reflectance follow from the mean electronic permittivity. The principal indices are listed lowest first, and the birefringence is their spread.", "Tensors have x along a and y in the plane of a and b, and a Born tensor is that of the atom at its site's listed position, with a row for each direction of the field. An element's sites are numbered in the structure's order.", "The listed frequencies are harmonic, at Γ and transverse, with each degenerate set given once. Stability away from Γ wasn't calculated.", "The values leave out spin–orbit coupling.", "The remaining notes are on the crystal's structure and ground state.", "The gap in r²SCAN+rVV10 is typically 20 to 30% too narrow, by our tests.", "With spin–orbit coupling a gap in r²SCAN+rVV10 is usually too narrow, so it needn't be nearer the real one than the gap without."], "values": {"static_permittivity": 13.4, "electronic_permittivity": 5.83, "ionic_permittivity": 7.56, "refractive_index": 2.41, "principal_refractive_indices": [2.377, 2.377, 2.489], "birefringence": 0.112, "reflectance_below_the_gap": 0.172, "electronic_polarisability_Å3_per_formula_unit": 57.0, "static_permittivity_tensor": [[13.2, 0, 0], [0, 13.2, 0], [0, 0, 13.7]], "electronic_permittivity_tensor": [[5.65, 0, 0], [0, 5.65, 0], [0, 0, 6.2]], "born_charges_e": [{"site": "Ba1", "mean": 2.75, "tensor": [[2.77, 0.14, 0], [-0.14, 2.77, 0], [0, 0, 2.7]]}, {"site": "Ba2", "mean": 2.82, "tensor": [[2.7, -0.07, 0], [-0.07, 2.7, 0], [0, 0, 3.06]]}, {"site": "In", "mean": 2.62, "tensor": [[2.37, -0.36, 0], [-0.36, 2.37, 0], [0, 0, 3.12]]}, {"site": "Te", "mean": -1.73, "tensor": [[-1.79, -0.08, 0], [-0.08, -1.79, 0], [0, 0, -1.62]]}, {"site": "S1", "mean": -2.76, "tensor": [[-2.56, 0.23, 0], [-0.23, -2.56, 0], [0, 0, -3.14]]}, {"site": "S2", "mean": -2.54, "tensor": [[-2.39, -0.28, -0.18], [-0.28, -2.39, -0.18], [-0.39, -0.39, -2.85]]}], "infrared_active_frequencies_cm-1": [50, 68, 71, 73, 75, 88, 102, 109, 128, 148, 157, 161, 182, 194, 211, 215, 330, 336], "permittivity_that_each_adds": [0.01, 0.36, 0.45, 0.01, 0.46, 0.02, 0.35, 0.3, 2.02, 1.02, 0.8, 0.23, 0.21, 0.42, 0.47, 0.0, 0.22, 0.22], "other_optical_frequencies_cm-1": [52, 55, 59, 65, 67, 67, 71, 78, 79, 79, 84, 87, 88, 95, 108, 109, 120, 125, 127, 141, 142, 142, 145, 145, 154, 164, 165, 167, 168, 177, 190, 221, 319, 336, 348, 357], "highest_polar_longitudinal_frequency_cm-1": 359}, "structure": {"cell": {"a": 8.37, "c": 11.042}, "sites": [["Ba", "4e", 0, 0, 0.2815], ["Ba", "4g", 0.1576, 0.6576, 0], ["In", "4f", 0, 0.5, 0.3396], ["Te", "4h", 0.185, 0.685, 0.5], ["S", "2a", 0, 0, 0], ["S", "8k", 0.3433, 0.8433, 0.1952]], "relaxed_in": "r²SCAN+rVV10", "starting_structure": "a calculated one from the Materials Project"}, "ground_state": {"method": "r²SCAN+rVV10", "program": "dft", "energy_above_hull_meV_per_atom": 0, "magnetic_order": "none"}, "notes_on_the_results": {"notes": ["Of the 7.56 that the ions add to the mean permittivity, 2.02 comes from the vibration at 128 cm⁻¹ (kinetic energy 70% S and 17% In), 1.02 from that at 148 cm⁻¹ (79% S and 10% Ba) and 0.80 from that at 157 cm⁻¹ (42% In and 41% S). The lowest vibration that adds 0.1 or more is at 68 cm⁻¹ (70% Te and 16% Ba), and adds 0.36. The polar vibrations' mean frequency, weighted by what each adds and taken over inverse squares, is 116 cm⁻¹.", "The lowest optical vibration's kinetic energy is 37% Ba, 33% In and 25% Te, and the highest one's 87% S and 12% In.", "The structure's symmetry forbids piezoelectricity."]}, "run_times": {"this_property": ["r²SCAN+rVV10 finite-difference Γ-point phonons with their ground state (26 atoms, 36 k-points): 4.3 min on 16 vCPUs (AMD EPYC).", "r²SCAN DFPT permittivity and Born charges with their ground state (26 atoms, 36 k-points, further k-points of its own for the field's response): 39 s on 16 vCPUs (AMD EPYC).", "Together these used 80 vCPU-minutes."]}}